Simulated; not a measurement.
{"formula": "LiRuSn4", "space_group": "I4/mcm", "property": "Mössbauer parameters", "of": {"nucleus": "119Sn"}, "method": {"name": "r²SCAN", "program": "dft", "known_error": "In our tests its isomer shifts missed 27 measured ones by 0.12 mm/s on average, and its splittings were typically a quarter off, and too large for tin(II)."}, "notes": ["The parameters are for atoms at rest. Velocities are for the γ ray of 23.87 keV. The splitting has the sign of eQVzz, for the excited level's tabulated quadrupole moment Q of −132 mb (Stone, IAEA, INDC(NDS)-0833, 2021).", "The isomer shift is against CaSnO₃ or SnO₂, from the density at the nucleus by a straight line that is fitted to the measured shifts of 27 sites. How well it ranks similar crystals hasn't been tested.", "Spin–orbit coupling is left out, which can move the gradients at and beside Sn. In our tests it moved some heavy elements' by next to nothing, and Bi's in Bi₂Se₃ by over half."], "structure": {"cell": {"a": 6.672, "c": 11.15}, "sites": [["Li", "4c", 0, 0, 0], ["Ru", "4a", 0, 0, 0.25], ["Sn", "16l", 0.1594, 0.6594, 0.138]], "relaxed_in": "r²SCAN", "starting_structure": "a measured one from the Crystallography Open Database"}, "values": {"sites": {"Sn": {"isomer_shift_mm_per_s": 2.11, "quadrupole_splitting_mm_per_s": 1.15, "Vzz_1e21_V_per_m2": -12.9, "asymmetry": 0.71, "Vzz_axis": "at right angles to c"}}}, "ground_state": {"method": "r²SCAN", "program": "dft", "energy_above_hull_meV_per_atom": 0, "magnetic_order": "none"}, "notes_on_the_results": {"notes": ["By Löwdin's projections, Sn's valence shell holds 1.46 s and 2.62 p electrons, of which the p orbital along the axis of Vzz holds 0.98 electrons, and the two across it 0.82 each on average. These counts move charge from anions to cations, so they compare only between sites with like neighbours, and to about 0.03 electron. In our tests an imbalance of under 0.2 electron followed the gradient poorly. In a few test crystals an s electron was worth about +3.6 mm/s of shift, and a p electron −0.4."]}, "run_times": {"this_property": ["r²SCAN single point with electric field gradients (12 atoms, 800 k-points): 10 s on 16 vCPUs (AMD EPYC).", "r²SCAN single point with electric field gradients (12 atoms, 432 k-points): 19 s on 4 vCPUs (AMD EPYC).", "r²SCAN single point (12 atoms, 432 k-points): 27 s on 4 vCPUs (AMD EPYC).", "Together these used 5.7 vCPU-minutes."]}}